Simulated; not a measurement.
{"formula": "ScCoGa2", "space_group": "Cmcm", "property": "surface energy and work function", "of": {"face": "(0 1 0)", "termination": "Sc, with 2 Ga at 0.67 Å beneath it as cut"}, "method": {"name": "r²SCAN on a slab", "program": "dft", "known_error": "In our r²SCAN tests, work functions were 0.2 eV too low on average and up to 0.7 (37 faces of 16 crystals), and five elements' mean surface energies within 21% of measurement; compounds' are untested."}, "notes": ["The slab has no spin, so any moment that Co would take up at the face is left out.", "The surface stress is rough: in our test on one face of a metal, it went from 0.8 to 1.9 N/m with the mesh and the thickness.", "The cut breaks 30.9 Sc–Ga (3.11 Å), 7.7 Ga–Ga (2.76 Å), 7.7 Sc–Co (2.62 Å) and 7.7 Sc–Sc (3.51 Å) bonds per nm², for the two new faces together.", "The slab is bare and stoichiometric. A learned potential (PET-OMat) chose its cut and starting positions, from which r²SCAN relaxed it. A reconstruction may have been missed, and no other thickness was tried.", "The remaining notes are on the crystal's structure and ground state.", "r²SCAN puts the magnetic metals Cr, Fe and Co too low in energy beside many of their compounds, so one that has been made can seem unstable, most of all where that element is among its competing phases."], "values": {"surface_energy_J_per_m2": 1.29, "work_function_eV": 3.21, "tensile_surface_stress_averaged_over_directions_N_per_m": 0.0, "outer_atoms_move_out_from_slab_middle_A": {"Sc": -0.31}}, "structure": {"cell": {"a": 3.986, "b": 9.435, "c": 6.49}, "sites": [["Sc", "4c", 0, 0.0714, 0.25], ["Co", "4c", 0, 0.7934, 0.25], ["Ga", "8f", 0, 0.3579, 0.0516]], "relaxed_in": "r²SCAN", "starting_structure": "a calculated one from the Open Quantum Materials Database", "slab": {"atoms": 24, "thickness_A": 14.2, "surface_cell": {"a": 3.99, "b": 6.49, "gamma": 90.0}}}, "ground_state": {"method": "r²SCAN", "program": "dft", "energy_above_hull_meV_per_atom": 25, "magnetic_order": "none"}, "run_times": {"this_property": ["The learned potential PET-OMat, first guess at the structure, which DFT may not use (8 atoms): 8 s on 4 vCPUs (Intel Xeon).", "The learned potential PET-OMat, screening and relaxations of candidate slabs, 3 runs (at most 112 atoms): from 26 s (1 face) to 2.7 min (13 faces) on 16 vCPUs (AMD EPYC), summing to 3.7 min.", "r²SCAN relaxation in a fixed cell, 3 runs (cell with vacuum, 4 steps): from 32 s (16 atoms, 100 k-points) to 34 s (24 atoms, 50 k-points) on 16 vCPUs, summing to 1.7 min.", "r²SCAN single point, 6 runs: from 10 s (8 atoms, 1,764 k-points) to 44 s (16 atoms, 196 k-points, cell with vacuum) on 16 vCPUs, summing to 2.5 min.", "Together these used 2.1 vCPU-hours.", "These runs were for 3 cuts of its faces together."]}}